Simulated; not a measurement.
{"formula": "Ca3BiTe", "space_group": "Cmce", "property": "refractive index and optical absorption", "method": {"name": "r²SCAN+rVV10 by independent particles, moved to HSE06's gap, without excitons, local fields, phonons or spin–orbit coupling", "program": "dft", "known_error": "In our tests on 54 crystals with direct gaps over 1.2 eV, it missed the refractive index measured below the gap by 3% on average, while Abbe numbers were about a quarter too high, and absorption near the edge was often only half the measured."}, "notes": ["If p, d or f levels of Bi and Te form a band edge, spin–orbit coupling mixes them, which can brighten a weak or forbidden transition, though not one that parity forbids, and can shrink the spread between polarisations.", "The remaining notes are on the crystal's structure and ground state.", "Without spin–orbit coupling, the gap in r²SCAN+rVV10 of a compound of Pb, Bi or Po can be far wider than the real one, as it is in PbTe and Bi₂Te₃."], "caution": "Some of these results are doubtful; see the notes after them.", "values": {"refractive_index_at_long_wavelengths": 3.21, "electronic_permittivity": 10.3, "refractive_index_at_589_nm": 3.34, "refractive_index_at_589_nm_by_polarisation": {"along a": 3.04, "along b": 3.42, "along c": 3.56}, "birefringence_at_long_wavelengths": 0.06, "birefringence_at_589_nm": 0.524, "abbe_number": null, "onset_of_direct_absorption_at_1_per_μm_eV": 0.92, "onset_above_band_gap_eV": 0.35, "onset_of_direct_absorption_at_10_per_μm_eV": 1.22, "direct_absorption_at_589_nm_per_μm": 10, "efficiency_of_an_ideal_solar_cell_0.5_μm_thick_by_direct_absorption_percent": 14.9}, "structure": {"cell": {"a": 13.375, "b": 11.396, "c": 8.55}, "sites": [["Ca", "8f", 0, 0.0767, 0.2186], ["Ca", "16g", 0.1506, 0.1507, 0.5862], ["Bi", "8e", 0.25, 0.0992, 0.25], ["Te", "8f", 0, 0.182, 0.883]], "relaxed_in": "r²SCAN+rVV10", "starting_structure": "a calculated one from the Alexandria database"}, "ground_state": {"method": "r²SCAN+rVV10", "program": "dft", "energy_above_hull_meV_per_atom": 83, "magnetic_order": "none"}, "notes_on_the_results": {"notes": ["Every transition is moved up by 0.16 eV, which makes the least direct gap 0.75 eV, as in HSE06. The band gap in HSE06 is 0.58 eV, and without phonons nothing is absorbed between the two.", "The transition across r²SCAN+rVV10's least direct gap, at Γ, is weak: its Kane energy 2|p|²/m is 0.07 eV, as a mean over polarisations (0.00 along a, 0.00 along b and 0.22 along c). The first transition at that point whose mean Kane energy is 1 eV or more lies 1.39 eV higher.", "Some polarisation reaches 1 per μm at 0.79 eV, and at 1.06 eV all of them do, a spread of 0.27 eV. By axis, it is first reached at 1.06 eV along a, 0.93 eV along b and 0.79 eV along c.", "Up to 8 eV, the mean ε₂, smoothed by 0.1 eV, has peaks of 5.3 at 1.8 eV and 11 at 3.4 eV.", "Light of 589 nm lies above the direct gap, so the index there is the real part of a complex one, which we haven't tested and which can change fast with the wavelength. The mean index rises by 0.5521 from 656 to 486 nm, for an Abbe number of 4.3, which doesn't count, since the crystal absorbs at or near those wavelengths.", "Sunlight (AM1.5G) offers 63.4 mA/cm² above the band gap of 0.58 eV, of which a film 500 nm thick on a mirror, with no reflection at its front, absorbs 53.1 by direct transitions. With only the radiative loss of a perfect absorber with that gap, a film's efficiency would be 14.9%.", "The onsets share the error of HSE06's gap. In our tests on 27 semiconductors to which it gave under 1 eV, HSE06 missed the measured gap by 0.2 eV on average."]}, "run_times": {"this_property": ["HSE06 single point with band energies (20 atoms, 3×3×3 k-mesh, bands at 6 k-points): 32 s on 32 vCPUs (AMD EPYC).", "r²SCAN+rVV10 single point with independent-particle optics (20 atoms, 48 k-points, 12-point k-mesh for the optics, 294 bands, k·p interpolation between the k-points): 58 s on 16 vCPUs (AMD EPYC).", "r²SCAN+rVV10 single point with independent-particle optics (20 atoms, 48 k-points, 1 k-point for the optics, 93 empty bands): 29 s on 16 vCPUs (AMD EPYC).", "Together these used 40 vCPU-minutes."]}}